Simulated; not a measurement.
{"formula": "MnF3", "space_group": "P-1", "property": "electric field gradients and quadrupole couplings", "method": {"name": "r²SCAN+U (U = 1.7 eV on Mn)", "program": "dft", "known_error": "In our tests on 74 crystals, none a known magnet or with a U, 83 quadrupole couplings lay typically 10% from the measured ones, but small ones can be far off, and in four salts with nearly degenerate d orbitals Fe's Mössbauer splittings were mostly 1.6 to 3 times too large."}, "notes": ["The gradients are for atoms at rest. Vzz is the tensor's principal value of largest size. A coupling is the size of eQVzz/h, for the isotope's tabulated quadrupole moment Q (Stone, IAEA, INDC(NDS)-0833, 2021). A site's number counts its element's sites in the structure's order.", "The gradients are those of the magnetic state, whose order, uneven filling of the orbitals or slight distortion can give a site a gradient or an asymmetry that the structure's symmetry forbids. Where it makes a site's atoms differ, the largest is given. An NQR line leaves out the hyperfine field of that order, which would split it.", "The remaining notes are on the crystal's structure and ground state.", "In our tests on five chlorides and bromides, the gap in r²SCAN with a U was up to 1.5 eV too narrow. We have tested no fluoride, whose gap may be several eV too narrow.", "r²SCAN+U can choose the wrong magnetic order, or give one to a crystal that really has none.", "With a U, an order of the d orbitals can distort a crystal far more than it really does."], "caution": "The crystal's structure or ground state is in some doubt; see the notes after the results.", "structure": {"cell": {"a": 5.145, "b": 5.341, "c": 7.57, "alpha": 89.69, "beta": 87.96, "gamma": 89.31}, "sites": [["Mn", "1a", 0, 0, 0], ["Mn", "1b", 0, 0, 0.5], ["Mn", "1e", 0.5, 0.5, 0], ["Mn", "1h", 0.5, 0.5, 0.5], ["F", "2i", 0.0953, 0.0168, 0.2665], ["F", "2i", 0.1845, 0.2884, 0.9551], ["F", "2i", 0.2059, 0.3135, 0.5476], ["F", "2i", 0.3017, 0.807, 0.9495], ["F", "2i", 0.309, 0.7956, 0.5465], ["F", "2i", 0.4047, 0.5213, 0.2332]], "relaxed_in": "r²SCAN+U (U = 1.7 eV on Mn)", "starting_structure": "a calculated one from the Materials Project"}, "values": {"sites": {"Mn1": {"Vzz_1e21_V_per_m2": -4.56, "asymmetry": 0.31, "Vzz_axis": "at 90° to its shortest bond (to F)", "isotope": "55Mn", "quadrupole_coupling_size_MHz": 36.4, "highest_NQR_line_MHz": 10.7}, "Mn2": {"Vzz_1e21_V_per_m2": 5.02, "asymmetry": 0.44, "Vzz_axis": "towards a neighbouring F", "isotope": "55Mn", "quadrupole_coupling_size_MHz": 40.1, "highest_NQR_line_MHz": 11.6}, "Mn3": {"Vzz_1e21_V_per_m2": 5.05, "asymmetry": 0.45, "Vzz_axis": "towards a neighbouring F", "isotope": "55Mn", "quadrupole_coupling_size_MHz": 40.3, "highest_NQR_line_MHz": 11.6}, "Mn4": {"Vzz_1e21_V_per_m2": -4.53, "asymmetry": 0.28, "Vzz_axis": "at 88° to its shortest bond (to F)", "isotope": "55Mn", "quadrupole_coupling_size_MHz": 36.1, "highest_NQR_line_MHz": 10.7}, "F1": {"Vzz_1e21_V_per_m2": 14.7, "asymmetry": 0.1}, "F2": {"Vzz_1e21_V_per_m2": 14.4, "asymmetry": 0.17}, "F3": {"Vzz_1e21_V_per_m2": 14.3, "asymmetry": 0.12}, "F4": {"Vzz_1e21_V_per_m2": 14.1, "asymmetry": 0.16}, "F5": {"Vzz_1e21_V_per_m2": 14.2, "asymmetry": 0.23}, "F6": {"Vzz_1e21_V_per_m2": 14.7, "asymmetry": 0.11}}}, "ground_state": {"method": "r²SCAN+U", "program": "dft", "energy_above_hull_meV_per_atom": 0, "magnetic_order": "ferromagnetic"}, "notes_on_the_results": {"notes": ["By Löwdin's projections, Mn1's d orbitals hold 4.83 electrons, and dxy + dx²−y² − (dxz + dyz)/2 − dz² is −0.45, with z along the axis of Vzz; Mn2's d orbitals hold 4.84 electrons, and dxy + dx²−y² − (dxz + dyz)/2 − dz² is +0.45, with z along the axis of Vzz; Mn3's d orbitals hold 4.84 electrons, and dxy + dx²−y² − (dxz + dyz)/2 − dz² is +0.45, with z along the axis of Vzz. These counts move charge from anions to cations, so they compare only between sites with like neighbours, and to about 0.03 electron. A positive imbalance makes Vzz more positive, but uneven p orbitals, which aren't counted, often outweigh it.", "The remaining notes are on the crystal's structure and ground state.", "The crystal's relaxation moved far from the starting structure.", "The crystal's relaxation began in space group P2_1/m with 16 atoms in the primitive cell, and didn't keep that symmetry.", "The gap depends on the magnetic order: on the k-points of the final runs in r²SCAN+U, an order with opposed spins at +13.8 meV per Mn has a gap about 1.0 eV wider than the given order's.", "The electrons with a U may settle in several states, and this is the lowest that a search found in this cell."]}, "run_times": {"this_property": ["r²SCAN+U single point with electric field gradients (16 atoms, 192 k-points, spin-polarised): 39 s on 16 vCPUs (AMD EPYC).", "r²SCAN+U single point (16 atoms, 192 k-points, spin-polarised): 39 s on 16 vCPUs (AMD EPYC).", "Together these used 21 vCPU-minutes."]}}